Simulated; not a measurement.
{"formula": "LaYO3", "space_group": "Pnma", "property": "a calculation that gave no result", "of": {"calculation": "a search for hops in a learned potential", "settings": {"ion": "O", "by": "vacancy"}}, "method": {"name": "a search for hops in a learned potential, for the crystal as relaxed in r²SCAN", "program": "UPET 0.3.1, and the DFT code"}, "notes": ["The remaining notes are on the crystal's structure and ground state.", "The gap in r²SCAN is typically 20 to 30% too narrow, by our tests."], "structure": {"cell": {"a": 6.089, "b": 8.526, "c": 5.884}, "sites": [["La", "4c", 0.049, 0.25, 0.4843], ["Y", "4a", 0, 0, 0], ["O", "4c", 0.4405, 0.25, 0.6296], ["O", "8d", 0.1937, 0.569, 0.692]], "relaxed_in": "r²SCAN", "starting_structure": "a calculated one from the Materials Project"}, "ground_state": {"method": "r²SCAN", "program": "dft", "energy_above_hull_meV_per_atom": 16, "magnetic_order": "none"}, "notes_on_the_results": {"notes": ["No barrier is given for O by vacancies in all three directions, since the search in the learned potential failed to reach the saddle of a hop that may decide the barrier, and a second search, in PET-OMat, gave no sound path either. So DFT had no sound path to calculate. The search ran in the learned potential PET-MAD, in a supercell of 80 atoms that repeats every 11.8 Å, with the crystal's lattice held. The vacancy and its saddles were then relaxed again in a cell of 320 atoms (16.9 Å), whose energies are given. The potential has no notion of charge. The vacancy is lowest at O1. It is 0.02 eV higher at O2. Energies are counted from the vacancy's lowest form. The vacancy's lowest hops are one from O1 to O2, of 3.13 Å, with its saddle at 0.52 eV; one from O1 to O2, of 3.11 Å, at 0.54 eV; one from O2 to O2, of 3.24 Å, at 0.62 eV; one from O2 to O2, of 3.12 Å in the ac plane, at 0.65 eV; one from O1 to O2, of 3.30 Å, at 0.71 eV. Of 13 candidate hops, 7 were followed to a saddle. As the potential relaxes them, without DFT, the hops that it followed to a saddle cross the crystal in all three directions at 0.65 eV, which is at best an upper limit. That figure doesn't count as a value. Halfway along, and roughly relaxed by the potential in the smaller cell, one hop whose saddle wasn't reached lies at 2.66 eV. The search broke down there, so that is no result. Its band had its highest image at 2.76 eV when given up, which is no result either. The search was then repeated with PET-OMat as the potential. As the potential relaxes them, without DFT, the hops that it followed to a saddle cross the crystal in all three directions at 0.69 eV, which is at best an upper limit. That figure doesn't count as a value. Halfway along, and roughly relaxed by the potential in the smaller cell, one hop whose saddle wasn't reached lies at 0.92 eV. The search broke down there, so that is no result. Every barrier, place, length and energy here, but the perfect crystal's, comes from structures that the learned potential relaxed and DFT didn't. Fixed settings of the search for hops, unless a run says otherwise: BFGS relaxes the defect's forms to 0.015 eV/Å or for 150 steps, whichever comes first. A band starts with 5 to 9 images between its ends, and has springs of 1 eV/Å² and the improved tangent. FIRE moves it to 0.3 eV/Å or for 25 steps, and then, with its top image climbing and looser limits for the others, to 0.04 eV/Å or for 80 steps. A band that passes a resting place is split there. A top image that hasn't settled is then moved on its own, by BFGS. A hop is given up if its ends relax to other places, if over 0.12 eV/Å is left on its top image, or if an atom jumps over 2.2 Å between images. In a larger cell BFGS relaxes each form and saddle to 0.01 eV/Å or for 110 steps, with a saddle kept from moving along its band. Any band still running 120 minutes into the search is stopped, and so is any relaxation at 180 minutes. In the supercell the potential has 0.59 eV for the saddle that limits its own easiest path, and on the same structures, with no atom moved, a second potential, PET-OMat, has 0.36 eV."]}, "run_times": {"this_calculation": ["The learned potential PET-MAD, relaxations and nudged elastic bands for a vacancy's hops (79 atoms, at least 7 paths, minima and saddles relaxed again with 319 atoms): 32 min on 16 vCPUs (Intel Xeon).", "The learned potential PET-OMat, relaxations and nudged elastic bands for a vacancy's hops (79 atoms, at least 8 paths, minima and saddles relaxed again with 319 atoms): 8.3 min on 16 vCPUs (AMD EPYC).", "Together these used 11 vCPU-hours."]}}